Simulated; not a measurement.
{"fragment": "SiH2F2", "formula": "SiH2F2", "face": "TaSi₂(10-12)", "about": "Part of a network of reactions for the thermal atomic layer deposition of TaSi2 on itself. The slab was cut from the crystal at rev-vdW-DF2's lattice (a = 4.800, c = 6.586 Å), and is 7.6 Å thick, with its lowest 52% of atoms held and Si outermost. In rev-vdW-DF2 it had the lowest surface energy of 24 endings of 6 low-index faces that aren't polar, each in its smallest cell, at chemical potentials midway between those of the film's equilibria with its two neighbouring solids. In rev-vdW-DF2's tests of this slab with Cl, CO and an adatom, a finer k-mesh than the energies' moved an energy of adsorption by up to 0.009 eV (0.6%), a wider cell (where the site was the same) by 0.01 eV (0.7%), and more held layers by 0.06 eV (3.8%), where the percentages are of those energies' mean size.", "method": "Plane-wave PAW DFT. rev-vdW-DF2 made the structures and vibrations, from starts that learned potentials proposed, and r²SCAN+rVV10, optB88-vdW and RPBE are single points on those structures. optB88-vdW is close kin to rev-vdW-DF2, so their agreement shows little, and RPBE has no dispersion, so it binds large fragments too weakly. A star marks what is adsorbed. Each fragment is alone in its cell on a clean face, where a film that grows is crowded and rough. Energies are electronic, with no zero-point energy unless they say so. The slab is Ta27Si60, with its lowest 45 atoms held, in a cell of 1.53 nm² by 22.5 Å, with a dipole correction. Its k-mesh is 2×2 shifted for structures and 3×3 shifted for energies, which are extrapolated from a Gaussian smearing of 0.2 eV. Each energy had a search for lower electronic states. rev-vdW-DF2's also tested for a magnet, and the other methods have spin only where it found one. Free molecules and solids were relaxed in rev-vdW-DF2 too, in cells and meshes of their own, and each method has one cutoff for them and the slab. Atoms count as bonded within 1.22 times the sum of their covalent radii plus 0.1 Å, and hollows of different stacking aren't told apart. Wavenumbers are with the slab held still, so by the reduced mass the stretch of a bond to one of its atoms is too low, by up to about half where that atom is much the lighter.", "search": "The learned potential PET-MAD relaxed 48 starts, which were made by bringing the free molecule down onto the face, and as that could put its centre on the slab, 48 more that were docked. It then tried 32 changes to the lowest. Another learned potential relaxed 96 more starts. DFT relaxed 3 of the proposed structures.", "known_errors": ["Against 9 binding energies of H, O and small molecules on Ru, Rh and Ir, derived from measurements, the mean absolute error was 0.33 eV (29% of the mean size) in rev-vdW-DF2, 0.49 (43%) in r²SCAN+rVV10, 0.33 (29%) in optB88-vdW and 0.29 (25%) in RPBE. In rev-vdW-DF2, all of them were too strong. RPBE's error is mostly that of NH₃ and two alkanes, which it binds too weakly or not at all. In rev-vdW-DF2, 7 differences between them of over 0.2 eV (0.61 on average) were 25% off, and 100% had the right sign. So rev-vdW-DF2 missed our pass mark (0.2 eV and 25%, with differences under 50% off and 85% right in sign). Trends between faces are barely tested. No measured case had a halogen, a precursor or a large ligand, or was on Mo or a compound.", "A random 75 early fragments were searched again, about three times as hard and from another seed. In rev-vdW-DF2 that found a state over 0.1 eV lower (3% of a mean formation energy) in 6 of them, by at most 0.8 eV. The larger ones among them had had about 50 to 65 starts on PET-MAD, where later ones have 112."], "first_starts_that_became_something_else_on_PET-MAD": {"SiHF2* + H*": 3}, "adsorption_energy_eV": {"reaction": "SiH2F2(g) → SiH2F2*", "rev-vdW-DF2": -0.81, "r²SCAN+rVV10": -0.95, "optB88-vdW": -0.67, "RPBE": -0.13, "range": "0.82 eV, 128% of their mean size (0.28 eV without RPBE)", "signs": "agree"}, "formation_energy_eV": {"reaction": "2 HF(g) + SiH4(g) → SiH2F2* + 2 H2(g)", "rev-vdW-DF2": -3.28, "r²SCAN+rVV10": -3.56, "optB88-vdW": -3.26, "RPBE": -2.34, "range": "1.22 eV, 39% of their mean size (0.30 eV without RPBE)", "signs": "agree"}, "desorption": {"about": "Whole, by detailed balance with an ideal gas, assuming that every collision sticks with no barrier, on 15 sites a nm². It may react sooner. The adsorbate's atoms vibrate harmonically on a rigid slab, with imaginary modes and those under 50 cm⁻¹ raised to that, which understates the entropy of what is loosely bound.", "°C": [200, 300, 400], "rev-vdW-DF2_zero_point_change_on_adsorbing_eV": -0.02, "free_energy_of_adsorption_at_10_Pa_eV": {"rev-vdW-DF2": [0.45, 0.71, 0.97], "r²SCAN+rVV10": [0.31, 0.57, 0.83], "optB88-vdW": [0.59, 0.85, 1.11]}, "log10_rate_constant_per_s": {"rev-vdW-DF2": [8.8, 10.2, 11.2], "r²SCAN+rVV10": [7.3, 9.0, 10.1], "optB88-vdW": [10.3, 11.4, 12.2], "range": [3.0, 2.4, 2.1]}, "unbound_at_this_structure_or_too_weakly_bound_for_a_rate_in": ["RPBE"]}, "in_rev-vdW-DF2": {"bonded": "Si to 1 Si and 2 Ta; H to 1 Ta (×2)", "bonds_to_the_slab_Å": {"Si2–Ta(s)": [2.67, 2.68], "Si2–Si(s)": [2.69], "H3–Ta(s)": [1.9], "H4–Ta(s)": [1.89]}, "own_bonds_Å": {"F1–Si2": 1.62, "Si2–H3": 1.68, "Si2–H4": 1.69, "Si2–F5": 1.62}, "bader_charge_e": -0.68, "bader_charges_e": {"F1": -0.85, "Si2": 2.18, "H3": -0.58, "H4": -0.57, "F5": -0.87}, "work_function_eV": {"clean": 4.94, "with_it": 5.16}, "d_band_centre_of_the_bonded_atoms_when_clean_eV": 0.62, "largest_move_of_a_slab_atom_Å": 0.18, "wavenumbers_cm-1": "86 96 136 177 192 296 358 562 589 788 818 1146 1214 1497 1512", "poses_and_their_eV_above_it_on_the_structures_mesh": [["Si to 1 Si and 2 Ta; H to 1 Ta (×2)", 0.0], ["Si to 1 Ta; H to 1 Ta", 0.31], ["Si to 1 Si and 2 Ta; H to 1 Ta; F to 1 Ta", 0.5]], "structure_Å": "F1 0.00 0.00 2.49; Si2 -0.82 -0.67 1.26; H3 0.21 -2.00 1.23; H4 -1.51 0.80 0.78; F5 -2.09 -1.27 2.08; Ta(s) -1.11 0.62 -1.06; Ta(s) 0.23 -2.21 -0.66; Si(s) 1.35 0.24 -0.04"}, "run_times": ["a search for a fragment's poses with the learned potential PET-MAD (92 atoms): 369 s on 16 vCPUs (AMD EPYC).", "relaxations with a learned potential, and not DFT (92 atoms): 11 s on one shared H100.", "rev-vdW-DF2 relaxation of a slab, 4 runs (87 to 92 atoms): 36 to 107 s each on 16 vCPUs (AMD EPYC).", "rev-vdW-DF2 single point on a slab, with a search for lower electronic states, 3 runs (87 to 92 atoms): 24 to 279 s each on 16 vCPUs (AMD EPYC).", "r²SCAN+rVV10 single point on a slab, with a search for lower electronic states, 2 runs (87 to 92 atoms): 109 to 136 s each on 16 vCPUs (AMD EPYC).", "optB88-vdW single point on a slab, with a search for lower electronic states, 2 runs (87 to 92 atoms): 45 s each on 16 vCPUs (AMD EPYC).", "RPBE single point on a slab, with a search for lower electronic states, 2 runs (87 to 92 atoms): 39 to 47 s each on 16 vCPUs (AMD EPYC).", "rev-vdW-DF2 force constants of an adsorbate by finite differences in the DFT code (92 atoms): 606 s on 16 vCPUs (AMD EPYC)."]}